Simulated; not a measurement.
{"formula": "Zr6Fe2Cu", "space_group": "Immm", "property": "orbital make-up of the electronic states", "method": {"name": "r²SCAN, with Löwdin's projections of the states", "program": "our DFT code", "known_error": "In our tests on 61 crystals, our DFT code and VASP agreed within 0.05 eV on a centre and 1 point on a share nine times in ten, but another choice of orbitals often changes a share by 10 to 60% of itself, and typically moves a centre by 0.1 eV, or by 0.3 for an early metal's d and 0.7 for a metal's p."}, "notes": ["Our DFT code projects the states on free atoms' orbitals, made orthogonal by Löwdin's method, and our own script averages over energy, so counts and shares are approximate.", "A shell's centre is the mean energy of the middle 80% of its filled states, over all its element's atoms, and its marks are the means around their 10% and 90% points. Its count includes its share of the bonds, so a formally empty shell has one too.", "Energies are from the Fermi level, and states are counted down to −12 eV, or −17 for Zr 4d. A shell may have gaps between its marks, so its centre is a mean and needn't be a level. Weight in a distant band can pull a mark far out, and the centre too.", "Densities of states are of both spins, and are converged to about 5%, except beside narrow peaks and in dips. Those at the Fermi level are averaged over about 0.1 eV, so beside a steep edge they take in its tail.", "The rest of the states lies in shells that aren't named, such as most elements' outer s, or in no orbital, as between the atoms. Most metals' empty p shells aren't projected on, so their neighbours' counts and shares take in part of that weight.", "The remaining notes are on the crystal's structure and ground state.", "r²SCAN puts the magnetic metals Cr, Fe and Co too low in energy beside many of their compounds, so one that has been made can seem unstable, most of all where that element is among its competing phases."], "caution": "The crystal's structure or ground state is in some doubt; see the notes after the results.", "structure": {"cell": {"a": 8.683, "b": 8.676, "c": 9.212}, "sites": [["Zr", "8l", 0, 0.3061, 0.2431], ["Zr", "8m", 0.1899, 0, 0.178], ["Zr", "8n", 0.2727, 0.3144, 0], ["Fe", "4g", 0, 0.1673, 0], ["Fe", "4i", 0, 0, 0.3862], ["Cu", "2b", 0, 0.5, 0.5], ["Cu", "2d", 0.5, 0, 0.5]], "relaxed_in": "r²SCAN", "starting_structure": "a calculated one from the Alexandria database"}, "values": {"filled_shells": {"Zr 4d": {"electrons_per_atom": 3.1, "centre_eV": -1.84, "lower_mark_eV": -3.6, "upper_mark_eV": -0.4}, "Fe 3d": {"electrons_per_atom": 6.9, "centre_eV": -1.97, "lower_mark_eV": -3.3, "upper_mark_eV": -0.7}, "Cu 3d": {"electrons_per_atom": 9.6, "centre_eV": -3.27, "lower_mark_eV": -3.7, "upper_mark_eV": -2.4}}, "states_at_the_fermi_level_per_eV_per_atom": 0.78, "mean_states_per_eV_per_atom_in_ranges_from_the_fermi_level": {"−1.5 to 0 eV": 1.08, "−0.3 to 0 eV": 0.81, "0 to 0.3 eV": 1.03, "0 to 1.5 eV": 1.24}, "shares_at_the_fermi_level_percent": {"Zr 4d": 68, "Fe 3d": 14, "Cu 3d": 2, "the rest": 16}, "states_at_the_fermi_level_per_eV_per_atom_of_its_element": {"Zr 4d": 0.79, "Fe 3d": 0.5, "Cu 3d": 0.14}}, "ground_state": {"method": "r²SCAN", "program": "our DFT code", "energy_above_hull_meV_per_atom": 140, "magnetic_order": "antiferromagnetic", "kind_of_order_is_decided_in_this_method": false}, "notes_on_the_results": {"notes": ["Within 1.5 eV of the Fermi level the density of states, per eV and atom and averaged over about 0.1 eV, is highest (1.46) at +0.85 eV. Within 1.5 eV of the Fermi level it is lowest (0.78) at −0.05 eV.", "The remaining notes are on the crystal's structure and ground state.", "The magnetic order is undecided, since the lowest states are too close to rank with confidence. DFT often gives a metal weak moments that the real one lacks, so this one's may not be real."]}, "run_times": {"this_property": ["Our DFT code, r²SCAN single point with density of states, 2 runs (36 atoms, 75 k-points, 486-point k-mesh for the density of states, spin-polarised): 8.2 to 12 min each on 16 vCPUs (Intel Xeon)."]}}